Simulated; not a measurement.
{"series": "Ir through openings in monolayer 1T-HfS₂", "what_changes": "the opening", "about": "These values are gathered from the members' own records, and the series may have further members that aren't given here. A pair of members is compared in the methods that have both. The methods disagree on it if two put it in opposite orders, each by more than any stated margin, and it's otherwise too close to tell if one is within that margin. Signs are counted likewise. A percentage is null where the mean size is within the margin. Agreement between methods doesn't show that they're right.", "quantities": [{"quantity": "the barrier for one neutral atom to pass through, from where it lands on the upper face (0 where it falls into the opening; a low one can hide a deep trap, as it leaves out the energy to get away), in eV", "methods_and_checks": ["Plane-wave PAW DFT in our DFT code, on a neutral, free-standing sheet. r²SCAN+rVV10 (in TaS₂ and NbS₂, rev-vdW-DF2) relaxed the minima and paths, which the learned potential PET-MAD-S 1.6 proposed, and the other functionals are single points at its structures. The barriers are unchecked, as we found no measured one for a metal's passage through a known opening. Against related measurements, mostly on supported sheets or bulk crystals, r²SCAN+rVV10 missed two of our marks. Taking a top under the free atom's energy plus 0.3 eV as passable, it gave 4 of 5 reported outcomes (3 of them inferred with DFT's help), but not the only one that was blocked, Au at bilayer silica. For K on graphene it gave a binding 46% (0.46 eV) stronger, and a height just over 7% lower, than those on graphite, against marks of 25% and 7%. It met our marks on 6 bond lengths in graphene's holes (1.2% off on average; 4 are EXAFS fits of N-doped carbon powders) and on adatoms' sites and magnetism (5 of 6 right, but not Co's site). The search can miss a lower path or minimum. A second one, with other random starts and twice the effort, moved 5 of 58 random cases' barriers by over 0.1 eV: one down by 0.4 eV (53%), and four up by 8 to 14%. Another learned potential led DFT to a barrier over 0.1 eV lower in 2 of 27 (by 4 to 5%), and to such a deeper minimum in 1 of 28 (by 7% of its binding). Cells about twice as large moved 10 barriers by 0.05 eV on average (1.5% of their mean, but 45% of the smallest), and their binding energies by up to 7%, though the cases that depend most on the k-mesh weren't among them. In 4 cases VASP, on the same structures, differed by up to 0.02 eV in the barrier (at most 8%) and up to 0.13 eV in the binding energy (29% of that one)."], "members": [{"member": "no defect", "note": "The finer k-mesh moved r²SCAN+rVV10's barrier from 1.90 to 2.25 eV, so it probably depends on the cell's size too.", "r²SCAN+rVV10": 2.25, "HSE06+rVV10": 2.32, "rev-vdW-DF2": 1.95, "RPBE": 1.96}, {"member": "one S vacancy in the upper face", "r²SCAN+rVV10": 1.73, "HSE06+rVV10": 1.72, "rev-vdW-DF2": 1.67, "RPBE": 1.9}, {"member": "two S vacancies, one in each face and as close as they can be", "note": "In r²SCAN+rVV10 the opening holds the atom 3.6 eV more tightly than the perfect sheet does, so getting away costs more than passing.", "r²SCAN+rVV10": 2.43, "HSE06+rVV10": 2.39, "rev-vdW-DF2": 2.12, "RPBE": 2.13}], "agreement": {"margin": 0.1, "all methods": {"on_each_member's_sign": {"agree": 3, "disagree": 0}, "on_each_pair's_order": {"agree": 1, "disagree": 0, "too_close_to_tell": 2}}, "HSE06+rVV10 against r²SCAN+rVV10": {"on_each_member's_sign": {"agree": 3, "disagree": 0}, "on_each_pair's_order": {"agree": 2, "disagree": 0, "too_close_to_tell": 1}, "mean_difference": 0.00667, "mean_absolute_difference_as_percent_of_the_mean_size": 1.9, "mean_absolute_difference_in_changes_between_members_as_percent_of_their_mean_size": 15.7}, "rev-vdW-DF2 against r²SCAN+rVV10": {"on_each_member's_sign": {"agree": 3, "disagree": 0}, "on_each_pair's_order": {"agree": 3, "disagree": 0}, "mean_difference": -0.223, "mean_absolute_difference_as_percent_of_the_mean_size": 10.5, "mean_absolute_difference_in_changes_between_members_as_percent_of_their_mean_size": 35.7}, "RPBE against r²SCAN+rVV10": {"on_each_member's_sign": {"agree": 3, "disagree": 0}, "on_each_pair's_order": {"agree": 2, "disagree": 0, "too_close_to_tell": 1}, "mean_difference": -0.14, "mean_absolute_difference_as_percent_of_the_mean_size": 11.9, "mean_absolute_difference_in_changes_between_members_as_percent_of_their_mean_size": 67.1}}}, {"quantity": "the atom's binding energy in the deepest minimum that was found at the opening with the sheet's atoms in their places, from the free atom (positive where it binds), in eV", "methods_and_checks": ["Plane-wave PAW DFT in our DFT code, on a neutral, free-standing sheet. r²SCAN+rVV10 (in TaS₂ and NbS₂, rev-vdW-DF2) relaxed the minima and paths, which the learned potential PET-MAD-S 1.6 proposed, and the other functionals are single points at its structures. The barriers are unchecked, as we found no measured one for a metal's passage through a known opening. Against related measurements, mostly on supported sheets or bulk crystals, r²SCAN+rVV10 missed two of our marks. Taking a top under the free atom's energy plus 0.3 eV as passable, it gave 4 of 5 reported outcomes (3 of them inferred with DFT's help), but not the only one that was blocked, Au at bilayer silica. For K on graphene it gave a binding 46% (0.46 eV) stronger, and a height just over 7% lower, than those on graphite, against marks of 25% and 7%. It met our marks on 6 bond lengths in graphene's holes (1.2% off on average; 4 are EXAFS fits of N-doped carbon powders) and on adatoms' sites and magnetism (5 of 6 right, but not Co's site). The search can miss a lower path or minimum. A second one, with other random starts and twice the effort, moved 5 of 58 random cases' barriers by over 0.1 eV: one down by 0.4 eV (53%), and four up by 8 to 14%. Another learned potential led DFT to a barrier over 0.1 eV lower in 2 of 27 (by 4 to 5%), and to such a deeper minimum in 1 of 28 (by 7% of its binding). Cells about twice as large moved 10 barriers by 0.05 eV on average (1.5% of their mean, but 45% of the smallest), and their binding energies by up to 7%, though the cases that depend most on the k-mesh weren't among them. In 4 cases VASP, on the same structures, differed by up to 0.02 eV in the barrier (at most 8%) and up to 0.13 eV in the binding energy (29% of that one)."], "members": [{"member": "no defect", "note": "The finer k-mesh moved r²SCAN+rVV10's barrier from 1.90 to 2.25 eV, so it probably depends on the cell's size too.", "r²SCAN+rVV10": 4.86, "HSE06+rVV10": 4.78, "rev-vdW-DF2": 5.23, "RPBE": 4.13}, {"member": "one S vacancy in the upper face", "r²SCAN+rVV10": 6.64, "HSE06+rVV10": 6.49, "rev-vdW-DF2": 6.59, "RPBE": 5.5}, {"member": "two S vacancies, one in each face and as close as they can be", "r²SCAN+rVV10": 8.42, "HSE06+rVV10": 8.21, "rev-vdW-DF2": 8.43, "RPBE": 7.27}], "agreement": {"margin": 0.1, "all methods": {"on_each_member's_sign": {"agree": 3, "disagree": 0}, "on_each_pair's_order": {"agree": 3, "disagree": 0}}, "HSE06+rVV10 against r²SCAN+rVV10": {"on_each_member's_sign": {"agree": 3, "disagree": 0}, "on_each_pair's_order": {"agree": 3, "disagree": 0}, "mean_difference": -0.147, "mean_absolute_difference_as_percent_of_the_mean_size": 2.2, "mean_absolute_difference_in_changes_between_members_as_percent_of_their_mean_size": 3.7}, "rev-vdW-DF2 against r²SCAN+rVV10": {"on_each_member's_sign": {"agree": 3, "disagree": 0}, "on_each_pair's_order": {"agree": 3, "disagree": 0}, "mean_difference": 0.11, "mean_absolute_difference_as_percent_of_the_mean_size": 2.2, "mean_absolute_difference_in_changes_between_members_as_percent_of_their_mean_size": 11.8}, "RPBE against r²SCAN+rVV10": {"on_each_member's_sign": {"agree": 3, "disagree": 0}, "on_each_pair's_order": {"agree": 3, "disagree": 0}, "mean_difference": -1.01, "mean_absolute_difference_as_percent_of_the_mean_size": 15.2, "mean_absolute_difference_in_changes_between_members_as_percent_of_their_mean_size": 11.8}}}]}